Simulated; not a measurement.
{"formula": "Ca3Au2In9", "space_group": "Immm", "property": "electric field gradients and quadrupole couplings", "method": {"name": "r²SCAN", "program": "dft", "known_error": "These runs use's own PAW data, which differ from the ground state's."}, "notes": ["The gradients are for atoms at rest. Vzz is the tensor's principal value of largest size. A coupling is the size of eQVzz/h, for the isotope's tabulated quadrupole moment Q (Stone, IAEA, INDC(NDS)-0833, 2021). A site's number counts its element's sites in the structure's order.", "Spin–orbit coupling is left out, which can move the gradients at and beside Au and In. In our tests it moved some heavy elements' by next to nothing, and Bi's in Bi₂Se₃ by over half."], "caution": "Some of these results are doubtful; see the notes after them.", "values": {"sites": {"Ca1": {"Vzz_1e21_V_per_m2": 1.3, "asymmetry": 0.15, "isotope": "43Ca", "quadrupole_coupling_size_MHz": 1.28, "highest_NQR_line_MHz": 0.274}, "Ca2": {"Vzz_1e21_V_per_m2": -0.66, "asymmetry": 0.5, "isotope": "43Ca", "quadrupole_coupling_size_MHz": 0.655, "highest_NQR_line_MHz": 0.137}, "Au": {"Vzz_1e21_V_per_m2": -4.24, "asymmetry": 0.59, "Vzz_axis": "along c", "isotope": "197Au", "quadrupole_coupling_size_MHz": 56.0, "highest_NQR_line_MHz": 29.6}, "In1": {"Vzz_1e21_V_per_m2": -4.41, "asymmetry": 0.12, "isotope": "115In", "quadrupole_coupling_size_MHz": 82.4, "highest_NQR_line_MHz": 13.7}, "In2": {"Vzz_1e21_V_per_m2": 7.61, "asymmetry": 0.81, "isotope": "115In", "quadrupole_coupling_size_MHz": 142, "highest_NQR_line_MHz": 22.3}, "In3": {"Vzz_1e21_V_per_m2": -3.67, "asymmetry": 0.05, "isotope": "115In", "quadrupole_coupling_size_MHz": 68.5, "highest_NQR_line_MHz": 11.4}}}, "structure": {"cell": {"a": 4.672, "b": 11.062, "c": 13.436}, "sites": [["Ca", "2a", 0, 0, 0], ["Ca", "4i", 0, 0, 0.3092], ["Au", "4h", 0, 0.1805, 0.5], ["In", "2d", 0.5, 0, 0.5], ["In", "8l", 0, 0.2858, 0.1393], ["In", "8l", 0, 0.3704, 0.351]], "relaxed_in": "r²SCAN", "starting_structure": "a calculated one from the Alexandria database"}, "ground_state": {"method": "r²SCAN", "program": "dft", "energy_above_hull_meV_per_atom": 58, "magnetic_order": "none"}, "notes_on_the_results": {"notes": ["By Löwdin's projections in the DFT code, Au's d orbitals hold 9.65 electrons, and dxy + dx²−y² − (dxz + dyz)/2 − dz² is +0.01, with z along the axis of Vzz. These counts move charge from anions to cations, so they compare only between sites with like neighbours, and to about 0.03 electron. A positive imbalance makes Vzz more positive, but uneven p orbitals, which aren't counted, often outweigh it.", "The gradient at Au is less sure than the known error says. Those of linear gold(I) were 11 to 38% too small, and those of square-planar gold(III) up to 1.9 mm/s off, most of all where the measured one is near zero.", "At Ca1, Ca2, In1, In2 and In3, a coarser mesh of k-points may change the gradient by up to a quarter, or by 0.04 × 10²¹ V/m² where it is small.", "Where the asymmetry is near 1, Vzz's sign and axis say little."]}, "run_times": {"this_property": ["r²SCAN single point with electric field gradients (14 atoms, 576 k-points): 70 s on 4 vCPUs (Intel Xeon).", "r²SCAN single point with electric field gradients on a coarser k-mesh as a check (14 atoms, 288 k-points): 47 s on 4 vCPUs (Intel Xeon).", "r²SCAN single point (14 atoms, 288 k-points): 18 s on 16 vCPUs (AMD EPYC).", "Together these used 13 vCPU-minutes."]}}